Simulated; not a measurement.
{"formula": "Cs2PaS3", "space_group": "C2/m", "property": "relaxed structure and formation energy", "method": {"name": "r²SCAN+rVV10", "program": "dft", "known_error": "On compounds of Pa to Cm in our tests, with or without rVV10, it missed over 50 measured formation enthalpies by 0.07 to 0.08 eV per atom and 147 volumes by 2.2% on average. Its competing phases and elements may have used any of our builds. Put on one zero, their energies agreed within 0.13 meV per atom in nine of ten, but about one magnetic run in fifty ended in another state."}, "notes": ["A learned potential took the relaxation's first steps, and DFT finished it. No distortion of lower symmetry was looked for, except any that an order of spins or orbitals brings, so the crystal may be unstable against one.", "The values with spin–orbit coupling rest on a further run, with no atom moved and the spins started along c. All the others leave it out. With Pa to Cm we haven't tested the coupling's effect on the formation energy against measurement, and it can differ much between functionals and between programs.", "The hull is built from a list of measured and predicted phases of these elements, in the same method. Most of those were relaxed by a learned potential and then loosely by DFT, which in a few left the potential's cell as it was.", "In our tests the cohesive energies of Th to Cm missed by up to 1 eV per atom.", "A label such as Cs1 counts that element's sites, in the structure's order.", "The formation energy is relative to bcc Cs, tetragonal Pa and orthorhombic S₈.", "Few compounds of Pa have been made, so a missing competing phase is likelier than usual.", "A partly filled 5f shell has several states in r²SCAN, and a calculation can end in one that is up to 0.1 eV per atom above the lowest, with another gap and another ranking of the magnetic orders.", "The moments on protactinium are the spins alone, without the orbital moment, which opposes the spin and is usually as large or larger. The real moments on protactinium, and their order, may be quite different, or they may vanish.", "Protactinium has no stable isotope, so this crystal is radioactive.", "With spin–orbit coupling a gap in r²SCAN+rVV10 is usually too narrow, so it needn't be nearer the real one than the gap without.", "r²SCAN+rVV10 can choose the wrong magnetic order, or give one to a crystal that really has none."], "structure": {"cell": {"a": 7.557, "b": 13.015, "c": 8.425, "beta": 107.54}, "sites": [["Cs", "2a", 0, 0, 0], ["Cs", "2d", 0, 0.5, 0.5], ["Cs", "4g", 0, 0.3518, 0], ["Pa", "4h", 0, 0.1679, 0.5], ["S", "4i", 0.1717, 0, 0.6871], ["S", "8j", 0.2355, 0.1974, 0.305]], "relaxed_in": "r²SCAN+rVV10", "before_relaxation": {"source": "a guess, made by putting other elements into another crystal's structure, and relaxing or resizing it with learned potentials", "space_group": "C2/m", "cell": {"a": 7.608, "b": 13.132, "c": 8.521, "beta": 107.73}, "sites": [["Cs", "2a", 0, 0, 0], ["Cs", "2d", 0, 0.5, 0.5], ["Cs", "4g", 0, 0.3508, 0], ["Pa", "4h", 0, 0.1676, 0.5], ["S", "4i", 0.1693, 0, 0.686], ["S", "8j", 0.2352, 0.1984, 0.3084]]}}, "values": {"formation_energy_eV_per_atom": -1.748, "energy_above_hull_meV_per_atom": 0, "cohesive_energy_eV_per_atom": 4.69, "band_gap_eV": 0.81, "gap_is_direct": false, "least_direct_gap_eV": 0.82, "density_g_per_cm3": 4.99, "volume_Å3_per_atom": 32.92, "magnetic_order": "antiferromagnetic", "kind_of_order_is_decided_in_this_method": true, "net_moment_μB_per_formula_unit": 0.0, "formation_energy_with_spin_orbit_eV_per_atom": -1.746, "band_gap_with_spin_orbit_eV": 0.64, "dimensions_of_bonding": 3, "is_polar": false, "nearest_neighbours_Å": {"Pa–S": 2.78, "Cs–S": 3.27}, "neighbours": {"Cs1": "6 S (2 at 3.27 and 4 at 3.69 Å, the nearest two 180° apart)", "Cs2": "6 S (2 at 3.32 and 4 at 3.36 Å) [CsS₆ octahedron, angles 79 to 101°]", "Cs3": "6 S (2 at 3.32, 2 at 3.59 and 2 at 3.76 Å)", "Pa": "6 S (2 at 2.78 and 4 at 2.79 Å) [PaS₆ octahedron, angles 76 to 102°]", "S1": "2 Pa at 2.78 Å (104° apart) and 4 Cs (1 at 3.27, 1 at 3.32 and 2 at 3.59 Å)", "S2": "2 Pa at 2.79 Å (102° apart) and 4 Cs at 3.32 to 3.76 Å"}, "shortest_distances_of_other_pairs_Å": {"Cs–Cs": 3.86}, "lowest_mixture_of_other_formulas": [{"formula": "Cs2Pa2S5", "space_group": "Cmce", "share_of_atoms": 0.75, "formation_energy_eV_per_atom": -1.855, "structure_is_from": "OQMD"}, {"formula": "Cs2S", "space_group": "Pnma", "share_of_atoms": 0.25, "formation_energy_eV_per_atom": -1.279, "structure_is_from": "the Materials Project"}], "energy_above_that_mixture_meV_per_atom": -37}, "notes_on_the_results": {"notes": ["Through its 6 S, Pa shares edges with 3 Pa. That count leaves out Cs.", "Another structure of this formula, one from Alexandria in space group Cmcm, lies 63 meV per atom above the crystal.", "The relaxed crystal is itself among the listed phases, one built by analogy with a form of K₂PaS₃.", "The band gap is indirect, from Γ to the zone-boundary point k = (0.5, 0.5, −0.5). The least direct gap lies at the zone-boundary point k = (0.5, 0.5, −0.5). r²SCAN puts the filled 5f levels of protactinium too high and the empty ones too low, so the real gap may be much wider than r²SCAN's. Here k is in the reciprocal axes of the conventional cell."]}, "run_times": {"relaxation_and_ground_state": ["The learned potential PET-MAD, first guess at the structure, which DFT may not use (12 atoms): 20 s on 4 vCPUs (Intel Xeon).", "r²SCAN+rVV10 single point (12 atoms, 3×3×3 k-mesh, spin-polarised): 34 s on 4 vCPUs (Intel Xeon).", "r²SCAN+rVV10 single point, 12 runs: from 9 s (12 atoms, 108 k-points, light settings) to 88 s (12 atoms, 240 k-points, spin-polarised) on 16 vCPUs, summing to 6.7 min.", "r²SCAN+rVV10 relaxation, 2 runs (12 atoms, spin-polarised): 31 s (48 k-points, 5 steps) and 58 s (100 k-points, 6 steps) on 16 vCPUs (Intel Xeon).", "r²SCAN+rVV10 single point, 4 runs (24 atoms, spin-polarised, light settings): from 75 s (72 k-points) to 2.6 min (64 k-points) on 16 vCPUs (Intel Xeon), summing to 7.6 min.", "r²SCAN+rVV10 single point with band energies, 4 runs (12 atoms, spin-polarised): from 11 s (32 k-points, bands at 10 k-points) to 73 s (100 k-points, bands at 34 k-points) on 16 vCPUs, summing to 2.6 min.", "r²SCAN+rVV10+SOC single point with band energies, 2 runs (12 atoms, 32 k-points): 29 s (bands at 10 k-points) and 32 s (with a search for the band edges over many further k-points) on 16 vCPUs (AMD EPYC).", "Together these used 5.2 vCPU-hours."]}}